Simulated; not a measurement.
{"step": "SiHOCH(CH2N(CH3)2)(CH3)* → SiOCH(CH2N(CH3)2)(CH3)* + H*", "face": "NiSi(111)", "about": "Part of a network of reactions for the thermal atomic layer deposition of NiSi on itself. The slab was cut from the crystal at rev-vdW-DF2's lattice (a = 5.156, b = 3.364, c = 5.600 Å), and is 8.2 Å thick, with its lowest 57% of atoms held and Ni and Si outermost. In rev-vdW-DF2 it had the lowest surface energy, by only 1 to 3%, of 39 endings of 9 low-index faces that aren't polar, each in its smallest cell, at chemical potentials midway between those of the film's equilibria with its two neighbouring solids. In rev-vdW-DF2's tests of this slab with Cl, CO and an adatom, a finer k-mesh than the energies' moved an energy of adsorption by up to 0.01 eV (0.8%), a wider cell (where the site was the same) by 0.009 eV (0.7%), and more held layers by 0.03 eV (2.3%), where the percentages are of those energies' mean size.", "method": "Plane-wave PAW DFT in our DFT code. rev-vdW-DF2 made the structures and vibrations, from starts that learned potentials proposed, and r²SCAN+rVV10, optB88-vdW and RPBE are single points on those structures. optB88-vdW is close kin to rev-vdW-DF2, so their agreement shows little, and RPBE has no dispersion, so it binds large fragments too weakly. A star marks what is adsorbed. Each fragment is alone in its cell on a clean face, where a film that grows is crowded and rough. Energies are electronic, with no zero-point energy unless they say so. The slab is Ni42Si48, with its lowest 51 atoms held, in a cell of 1.16 nm² by 27.5 Å, with a dipole correction. Its k-mesh is 2×2 shifted for structures and 3×3 shifted for energies, which are extrapolated from a Gaussian smearing of 0.2 eV. Each energy had a search for lower electronic states. rev-vdW-DF2's also tested for a magnet, and the other methods have spin only where it found one. Wavenumbers are with the slab held still, so by the reduced mass the stretch of a bond to one of its atoms is too low, by up to about half where that atom is much the lighter. Reactants and products are each at their lowest found, and apart, from runs that aren't among those timed here. Atoms count as bonded within 1.22 times the sum of their covalent radii plus 0.1 Å, and hollows of different stacking aren't told apart.", "search": "The learned potential PET-MAD began 18 scans and 40 guesses with the bonds half made, and refined the lowest, which it also tried at 24 other places. Another learned potential climbed from 32 copies of the lowest tops. DFT tried 3 of the lowest paths, and a lower one may exist. Moves between sites and conformers are taken to be faster than the step. One calculator jumped between all these structures, which is the likely cause of any warning on its trajectory's energy.", "known_errors": ["Against 15 barriers of small molecules on Ru, Rh, Ir and NiAl, derived from measurements (three are those of functionals that match molecular beams, one of them RPBE), the mean absolute error was 0.41 eV (46% of the mean size) in rev-vdW-DF2, 0.50 (55%) in r²SCAN+rVV10, 0.35 (39%) in optB88-vdW and 0.16 (18%) in RPBE. On average rev-vdW-DF2 put the 7 from the gas 0.56 eV (77%) too low, the 5 splittings on the surface 0.29 eV (31%) too low and the 3 recombinations 0.28 eV (22%) too high. In rev-vdW-DF2, 29 differences between them of over 0.2 eV (0.87 on average) were 58% off, and 86% had the right sign. So rev-vdW-DF2 missed our pass mark (0.2 eV and 25%, with differences under 50% off and 85% right in sign). RPBE met it. Trends between faces are barely tested. No measured case had a halogen, a precursor or a large ligand, or was on Mo or a silicide.", "A random 162 steps were searched again on PET-MAD alone, about three times as hard and from another seed. In rev-vdW-DF2 its top was over 0.1 eV lower (about 14% of a typical barrier) in 24, and that much higher in 11. Only 10 of the lower ones were converged saddles that lead to the products, and those were at most 0.5 eV lower.", "As a test of the program alone, VASP made r²SCAN+rVV10 single points on the same structures for 1099 steps of smaller fragments without spin. Its barriers differed from our DFT code's by a mean 0.004 eV (0.6% of their mean size), and by at most 0.03."], "outcome": "The top is a saddle that was converged on DFT's forces, with a negative curvature along its mode. DFT relaxations from its two sides gave the structures before and after it. Those could stop at 0.05 eV/Å, so either may be a shelf and no true minimum.", "top_above_the_reactants_eV": {"rev-vdW-DF2": 0.23, "r²SCAN+rVV10": 0.35, "optB88-vdW": 0.21, "RPBE": -0.02, "range": "0.37 eV, 183% of their mean size (0.14 eV without RPBE)"}, "reaction_energy_eV": {"rev-vdW-DF2": -1.07, "r²SCAN+rVV10": -1.23, "optB88-vdW": -1.05, "RPBE": -1.3, "range": "0.25 eV, 22% of their mean size (0.18 eV without RPBE)", "signs": "agree"}, "rates": {"about": "By transition-state theory, at kT/h over the highest in free energy of the top and the two sides, with no tunnelling, diffusion or count of equivalent paths. Where two fragments meet, a constant is per site, and is to be multiplied by both coverages. The adsorbate's atoms vibrate harmonically on a rigid slab, with imaginary modes and those under 50 cm⁻¹ raised to that, which understates the entropy of what is loosely bound.", "°C": [200, 300, 400], "forward": {"rev-vdW-DF2_zero_point_change_to_the_top_eV": -0.05, "rev-vdW-DF2_prefactor_over_the_top_at_300_°C_per_s": "5.3e+12", "log10_rate_constant_per_s": {"rev-vdW-DF2": [10.8, 11.1, 11.4], "r²SCAN+rVV10": [9.5, 10.1, 10.5], "optB88-vdW": [11.0, 11.3, 11.5], "RPBE": [13.0, 13.1, 13.1], "range": [3.5, 3.0, 2.6], "range_without_RPBE": [1.5, 1.2, 1.0]}}, "backward": {"rev-vdW-DF2_zero_point_change_to_the_top_eV": -0.05, "rev-vdW-DF2_prefactor_over_the_top_at_300_°C_per_s": "4.7e+12", "log10_rate_constant_per_s": {"rev-vdW-DF2": [-0.6, 1.7, 3.4], "r²SCAN+rVV10": [-3.6, -0.7, 1.3], "optB88-vdW": [-0.2, 2.0, 3.6], "RPBE": [-0.9, 1.6, 3.4], "range": [3.4, 2.7, 2.3], "range_without_RPBE": [3.4, 2.7, 2.3]}}}, "in_rev-vdW-DF2": {"apart": {"SiHOCH(CH2N(CH3)2)(CH3)*": "N to 1 Si; O to 1 Si; Si to 1 Ni and 3 Si", "SiOCH(CH2N(CH3)2)(CH3)*": "N to 1 Si; Si to 2 Ni and 3 Si", "H*": "H to 1 Si"}, "along_the_path": {"before": {"eV_against_the_top_on_the_structures_mesh": -0.02, "parting_Si20–H21_Å": 1.54, "bonded": "N to 1 Si; Si to 1 Ni and 2 Si"}, "top": {"eV_against_the_top_on_the_structures_mesh": 0.0, "parting_Si20–H21_Å": 1.69, "bonded": "N to 1 Si; Si to 1 Ni and 2 Si; H to 1 Si"}, "after": {"eV_against_the_top_on_the_structures_mesh": -0.92, "parting_Si20–H21_Å": 3.25, "bonded": "N to 1 Si; Si to 2 Ni and 3 Si; H to 1 Si"}}, "at_the_top": {"bonds_to_the_slab_Å": {"N10–Si(s)": [2.11], "Si20–Si(s)": [2.39, 2.39], "Si20–Ni(s)": [2.8], "H21–Si(s)": [1.83]}, "own_bonds_Å": {"C1–C5": 1.52, "C5–C7": 1.54, "C7–N10": 1.51, "N10–C11": 1.49, "N10–C15": 1.49, "C5–O19": 1.44, "O19–Si20": 1.68, "Si20–H21": 1.69}, "bader_charge_e": -0.23, "bader_charges_e": {"C1": 0.03, "C5": 0.48, "C7": 0.26, "N10": -1.09, "C11": 0.26, "C15": 0.27, "O19": -1.32, "Si20": 1.16}, "work_function_eV": {"clean": 4.92, "with_it": 3.68}, "d_band_centre_of_the_bonded_atoms_when_clean_eV": -2.19, "largest_move_of_a_slab_atom_Å": 0.15, "wavenumbers_cm-1": "35 83 89 104 116 139 165 188 222 235 261 300 321 335 338 362 430 443 481 502 614 733 803 817 872 887 930 963 993 1030 1077 1091 1111 1137 1169 1169 1207 1265 1299 1342 1356 1370 1387 1406 1418 1425 1430 1433 1443 1448 1452 2867 2911 2923 2931 2948 2969 3001 3011 3016 3030 3030 3047", "structure_Å": "C1 0.00 0.00 4.33; H2 1.08 0.18 4.32; H3 -0.50 0.93 4.65; H4 -0.21 -0.79 5.07; C5 -0.47 -0.44 2.96; H6 -0.22 0.34 2.22; C7 -1.99 -0.71 2.89; H8 -2.40 -0.77 3.91; H9 -2.16 -1.68 2.39; N10 -2.81 0.31 2.15; C11 -4.24 0.01 2.46; H12 -4.47 -1.02 2.17; H13 -4.89 0.70 1.90; H14 -4.41 0.14 3.54; C15 -2.53 1.68 2.63; H16 -2.66 1.72 3.73; H17 -3.24 2.38 2.16; H18 -1.52 1.99 2.36; O19 0.22 -1.66 2.61; Si20 1.01 -1.68 1.13; H21 2.05 -0.36 1.37; Si(s) -2.51 0.15 0.06; Ni(s) 1.91 -1.35 -1.51; Si(s) -0.18 -0.50 -0.58; Si(s) 2.66 -3.02 0.05; Si(s) 2.82 0.35 -0.13"}}, "doubts": ["Some of these results are doubtful; see the notes after them."], "notes_on_the_results": {"doubts": ["SiHOCH(CH2N(CH3)2)(CH3)* moves an atom of the slab by 1.09 Å, so it doesn't simply lie on the face as that was cut.", "On a rigid slab the saddle has no imaginary mode, so its lowest one is left out of the rates."]}, "run_times": ["a search for a fragment's poses with the learned potential PET-MAD (111 atoms): 1,326 s on 16 vCPUs (Intel Xeon).", "a search for a step's saddles with the learned potential PET-MAD (111 atoms): 2,173 s on 16 vCPUs (AMD EPYC).", "rev-vdW-DF2 search for a saddle and its ends in our DFT code, with the learned potential PET-MAD choosing the steps, 2 runs (111 atoms): 534 to 2,320 s each on 16 vCPUs (Intel Xeon).", "rev-vdW-DF2 relaxation of a slab in our DFT code (90 atoms): 40 s on 16 vCPUs (AMD EPYC).", "rev-vdW-DF2 single point on a slab in our DFT code, with a search for lower electronic states, 3 runs (90 to 111 atoms): 25 to 306 s each on 16 vCPUs (AMD EPYC).", "r²SCAN+rVV10 single point on a slab in our DFT code, with a search for lower electronic states, 2 runs (90 to 111 atoms): 171 to 326 s each on 16 vCPUs (AMD EPYC, Intel Xeon).", "optB88-vdW single point on a slab in our DFT code, with a search for lower electronic states, 2 runs (90 to 111 atoms): 38 to 108 s each on 16 vCPUs (AMD EPYC).", "RPBE single point on a slab in our DFT code, with a search for lower electronic states, 2 runs (90 to 111 atoms): 40 to 85 s each on 16 vCPUs (AMD EPYC, Intel Xeon).", "searches for saddles and their ends with a learned potential, and not DFT (111 atoms): 27 s on one shared H100.", "rev-vdW-DF2 force constants of an adsorbate by finite differences in our DFT code, 4 runs (111 atoms): 481 to 744 s each on 16 vCPUs (AMD EPYC)."]}